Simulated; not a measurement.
{"formula": "Fe4NiIr7", "space_group": "P-3m1", "property": "magnetocrystalline anisotropy and orbital moments", "method": {"name": "r²SCAN with spin–orbit coupling, in the projected form, by second variation, summed by tetrahedra", "program": "dft", "known_error": "On 20 ferromagnetic metals in our tests, given their measured structures and orders, it had the measured easy direction for 16 and the anisotropy constant within a factor of two for 10, but another order can reverse its sign. r²SCAN has no unique form for spins that can tilt. On 60 random magnets with small cells, in the DFT code but with smearing, older PAW data and coarser k-meshes, the spin–orbit part in its multicollinear form, which we trust less, differed from the projected form's by a median of 21%, and had the other sign for 6. In the projected form, second variation came within 10% of self-consistent runs for 56 of the 58 of those that had both."}, "notes": ["With so heavy an element, second variation can be a third off a self-consistent result.", "The anisotropy is for 0 K, and includes the dipolar energy. We haven't tested the orbital moments against measurements.", "The remaining notes are on the crystal's structure and ground state.", "r²SCAN puts the magnetic metals Cr, Fe and Co too low in energy beside many of their compounds, so one that has been made can seem unstable, most of all where that element is among its competing phases.", "r²SCAN can give a metal moments that are too large, or that the real one lacks, and can choose the wrong order."], "caution": "The crystal's structure or ground state is in some doubt; see the notes after the results.", "values": {"anisotropy_constant_MJ_per_m3": 12.5, "anisotropy_energy_meV_per_magnetic_atom": 2.5, "easy_axis": "c", "direction_is_clear_of_the_k_point_error": true, "spin_magnetisation_T": 0.08, "orbital_moments_μB": {"spins along c": {"Fe1": 0.091, "Fe2": 0.096, "Ni": 0.067, "Ir2": 0.004, "Ir3": 0.005, "Ir4": 0.003}, "spins along a": {"Fe1": 0.092, "Fe2": 0.084, "Ni": 0.025, "Ir2": 0.002, "Ir3": 0.006, "Ir4": 0.007}}}, "structure": {"cell": {"a": 2.691, "c": 25.615}, "sites": [["Fe", "2d", "1/3", "2/3", 0.1636], ["Fe", "2d", "1/3", "2/3", 0.4173], ["Ni", "1a", 0, 0, 0], ["Ir", "1b", 0, 0, 0.5], ["Ir", "2c", 0, 0, 0.2453], ["Ir", "2d", "1/3", "2/3", 0.6646], ["Ir", "2d", "1/3", "2/3", 0.9186]], "relaxed_in": "r²SCAN", "starting_structure": "a calculated one from the Alexandria database"}, "ground_state": {"method": "r²SCAN", "program": "dft", "energy_above_hull_meV_per_atom": 91, "magnetic_order": "ferrimagnetic"}, "notes_on_the_results": {"notes": ["In the calculated order, spins are parallel out to 2.69 Å, and opposed in half of the Fe1–Ni pairs at 4.47 Å and in all of the Fe2–Fe2 pairs at 4.51 Å. An element's sites are numbered as they come in the structure. The real crystal's pattern can be another.", "Spin–orbit coupling is added to the collinear state by second variation. In r²SCAN the spin moments within atomic spheres are Fe1 3.08 and −3.05; Fe2 ±3.08; Ni 0.87; Ir2 ±0.17; Ir3 0.17 and −0.21; Ir4 0.33 and −0.03 μB. The magnetic atoms are taken to be those of Fe1, Fe2 and Ni.", "The easy axis is c. Spins at right angles to it, along a, cost 2.51 meV per magnetic atom more, so K = 12.51 MJ/m³, to within about 0.22 from the k-points and how they are summed.", "In meV per magnetic atom, the energy along a less that along c is made of +2.66 from spin–orbit coupling in second variation with smearing, +0.02 from removing the smearing and −0.17 from the dipolar fields between the atoms (without a sample's shape). Half the change in each element's spin–orbit energy is Fe −0.31, Ni +0.03, Ir +2.63. That splits what two elements cause together equally between them, and would add up to the first part if second order were exact.", "Orbital moments are means over a site's atoms, projected on orthogonalised (Löwdin) atomic orbitals, in second variation, and positive where parallel to the atom's spin.", "The anisotropy field 2|K|/M would be 400.2 T and the hardness 50.46, but no field, magnetic hardness or energy product is given as a value where μ₀M is under 0.2 T.", "The dipolar part is summed over the spin density of the run without spin–orbit coupling. It leaves out each atom's field on itself, taking an atom to be all the points that lie nearest to it.", "In its projected form, r²SCAN sees the spin density only along the direction that is being tested, so a tilt of the spins away from that direction has no exchange field.", "The finest k-mesh has 10,584 points. The directions' energies are summed on it by tetrahedra, which have no smearing but converge more slowly with the k-mesh. The density, the spin and orbital moments and the elements' shares have a Gaussian smearing of 0.1 eV. The PAW data and the cutoff, of 627 eV, are the defaults of the DFT code.", "The remaining notes are on the crystal's structure and ground state.", "In its magnetic order, a distortion shifts atoms by up to 0.02 Å, which is averaged out in the structure that is given."]}, "run_times": {"this_property": ["r²SCAN single point (12 atoms, 392 k-points, spin-polarised): 2.0 min on 8 vCPUs (Intel Xeon).", "NumPy and SciPy, dipolar sum over the spin density: 10 s on 8 vCPUs (Intel Xeon).", "r²SCAN single point with force-theorem magnetic anisotropy, continued from the converged state, 3 runs (12 atoms, 392 k-points, spin-polarised): from 2.4 min to 17 min (10,584-point k-mesh for the non-self-consistent bands) on 8 vCPUs (Intel Xeon), summing to 36 min.", "Together these used 5.0 vCPU-hours."]}}